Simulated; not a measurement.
{"formula": "I", "space_group": "Cmce", "property": "relaxed structure and ground state", "method": {"name": "OFR2", "program": "VASP 6.6.1", "in_general": "The crystal is relaxed with density functional theory in VASP, a plane-wave PAW code, using OFR2, a meta-GGA functional that takes the density's Laplacian in place of the orbitals' kinetic energy, with spin. DFT starts from a learned potential's guess (PET-MAD or PET-OMat) where that lies near the starting structure, and from the starting structure too where the guess goes far. A few collinear magnetic orders are tried wherever a moment survives, and the relaxation keeps the starting symmetry unless such an order lowers it. All this is at 0 K, for perfectly ordered crystals, without zero-point energy, spin–orbit coupling, a Hubbard U or long-range dispersion forces. VASP gives the energies, forces and stresses, and our own optimiser moves the atoms and the cell, with the stress corrected for the finite cutoff. In our tests 14 of 17 magnets with up to four atoms gave a result, for 4 to 38 core-hours each, and most larger ones hadn't after three hours on 16 CPUs. Its stress missed its energy's slope by enough to move the volumes of elemental H, Mn and Fe by 4 to 5%, and its forces on Zr were noisy by up to 0.08 eV/Å. Two elements that it doesn't take here converged in it to energies that seem too low by over 0.1 eV per atom, and a compound could do the same.", "caveats": ["Spin–orbit coupling, which is left out, may narrow this gap. In our tests on 207 iodides, pooled over methods from PBE and r²SCAN to hybrids and G₀W₀, it took 0.2 eV off the gap in the median, and up to 0.5."]}, "structure": {"cell": {"a": 7.453, "b": 4.477, "c": 9.717}, "sites": [["I", "8f", 0, 0.1631, 0.1217]], "relaxed_in": "OFR2", "starting_structure": "a measured one from the Crystallography Open Database", "before_relaxation": {"space_group": "Cmce", "cell": {"a": 7.255, "b": 4.795, "c": 9.78}, "sites": [["I", "8f", 0, 0.15, 0.117]]}}, "values": {"volume_Å3_per_atom": 40.52, "density_g_per_cm3": 5.2, "formation_energy_eV_per_atom": 0.0, "band_gap_eV": 0.99, "least_direct_gap_eV": 1.16, "magnetic_order": "none"}, "measured": ["Measured at an unlisted temperature: a = 7.255 Å, b = 4.795 Å and c = 9.780 Å (Harris et al., Journal of the American Chemical Society, 1928; COD 1010091). Cells that old were often given in kX units, and so may be 0.2% too short. The relaxed volume is 4.7% smaller. In the measured cell, the relaxed fractional coordinates put every atom within 0.08 Å of its measured place."], "notes_on_the_results": {"notes": ["Relaxed I: space group Cmce, 4 atoms in the primitive cell, 40.52 Å³ per atom, 5.20 g/cm³", "Neighbours: I has 1 I at 2.78 Å.", "The strongest bonds, judged by their lengths, form separate I₂ groups, and the shortest contact between those is I–I at 3.35 Å.", "Formation energy: 0.000 eV per atom, from solid I₂ (space group Cmce).", "Magnetism: no moments survive from a start with parallel spins.", "Band gap (OFR2): 0.99 eV, indirect, from Γ to a point near k = (1, 0.08, 0). The least direct gap is 1.16 eV, at a point near k = (0, 0.05, 0). Spin–orbit coupling, which is left out, may narrow this gap. In our tests on 207 iodides, pooled over methods from PBE and r²SCAN to hybrids and G₀W₀, it took 0.2 eV off the gap in the median, and up to 0.5. Here k is in the reciprocal axes of the conventional cell."]}, "run_times": {"this_calculation": ["VASP, OFR2 single point (4 atoms, 32 k-points, spin-polarised, light settings): 69 s on 4 vCPUs (AMD EPYC).", "The learned potential PET-OMat, finite-difference Hessian to precondition DFT's relaxation, 2 runs (4 atoms): 10 s each on 4 vCPUs (AMD EPYC).", "VASP, OFR2 relaxation (4 atoms, 32 k-points, 5 steps): 2.5 min on 4 vCPUs (AMD EPYC).", "VASP, OFR2 relaxation (4 atoms, 120 k-points, 5 steps): 2.6 min on 16 vCPUs (AMD EPYC).", "VASP, OFR2 single point with band energies (4 atoms, 60 k-points, bands at 166 k-points): 2.3 min on 4 vCPUs (Intel Xeon).", "Together these used 66 vCPU-minutes."]}}